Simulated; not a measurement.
{"formula": "V6O7F5", "space_group": "P1", "property": "electric field gradients and quadrupole couplings", "method": {"name": "r²SCAN+U (U = 1 eV on V)", "program": "dft", "known_error": "In our tests on 74 crystals, none a known magnet or with a U, 83 quadrupole couplings lay typically 10% from the measured ones, but small ones can be far off, and in four salts with nearly degenerate d orbitals Fe's Mössbauer splittings were mostly 1.6 to 3 times too large."}, "notes": ["The gradients are for atoms at rest. Vzz is the tensor's principal value of largest size. A coupling is the size of eQVzz/h, for the isotope's tabulated quadrupole moment Q (Stone, IAEA, INDC(NDS)-0833, 2021). A site's number counts its element's sites in the structure's order.", "The gradients are those of the magnetic state, whose order, uneven filling of the orbitals or slight distortion can give a site a gradient or an asymmetry that the structure's symmetry forbids. Where it makes a site's atoms differ, the largest is given. An NQR line leaves out the hyperfine field of that order, which would split it.", "The remaining notes are on the crystal's structure and ground state.", "In our tests on oxides, the gap in r²SCAN with a U missed measured ones by 0.5 eV on average, and was about as often too wide as too narrow.", "r²SCAN+U can choose the wrong magnetic order, or give one to a crystal that really has none."], "caution": "Some of these results are doubtful; see the notes after them.", "structure": {"cell": {"a": 4.632, "b": 5.515, "c": 7.575, "alpha": 85.55, "beta": 89.88, "gamma": 88.77}, "sites": [["V", "1a", 0, 0, 0], ["V", "1a", 0.0036, 0.6543, 0.3345], ["V", "1a", 0.0254, 0.3421, 0.645], ["V", "1a", 0.4716, 0.8226, 0.6722], ["V", "1a", 0.5308, 0.1824, 0.333], ["V", "1a", 0.5613, 0.5252, 0.9808], ["O", "1a", 0.2189, 0.6383, 0.5535], ["O", "1a", 0.3091, 0.8006, 0.9059], ["O", "1a", 0.318, 0.1321, 0.5601], ["O", "1a", 0.7085, 0.2164, 0.0901], ["O", "1a", 0.7266, 0.5341, 0.7624], ["O", "1a", 0.814, 0.7112, 0.1022], ["O", "1a", 0.8144, 0.3735, 0.4218], ["F", "1a", 0.2117, 0.9686, 0.2365], ["F", "1a", 0.2162, 0.3046, 0.8904], ["F", "1a", 0.3157, 0.4724, 0.2155], ["F", "1a", 0.7131, 0.8709, 0.4405], ["F", "1a", 0.8142, 0.0331, 0.759]], "relaxed_in": "r²SCAN+U (U = 1 eV on V)", "starting_structure": "a calculated one from the Materials Project"}, "values": {"sites": {"V1": {"Vzz_1e21_V_per_m2": 7.09, "asymmetry": 0.14, "Vzz_axis": "at 47° to its shortest bond (to O)", "isotope": "51V", "quadrupole_coupling_size_MHz": 8.91, "highest_NQR_line_MHz": 1.91}, "V2": {"Vzz_1e21_V_per_m2": 4.86, "asymmetry": 0.86, "Vzz_axis": "along its bonds to F and O", "isotope": "51V", "quadrupole_coupling_size_MHz": 6.11, "highest_NQR_line_MHz": 1.2}, "V3": {"Vzz_1e21_V_per_m2": 6.29, "asymmetry": 0.25, "Vzz_axis": "at 89° to its shortest bond (to O)", "isotope": "51V", "quadrupole_coupling_size_MHz": 7.91, "highest_NQR_line_MHz": 1.68}, "V4": {"Vzz_1e21_V_per_m2": -7.0, "asymmetry": 0.37, "Vzz_axis": "at 79° to its shortest bond (to O)", "isotope": "51V", "quadrupole_coupling_size_MHz": 8.8, "highest_NQR_line_MHz": 1.86}, "V5": {"Vzz_1e21_V_per_m2": -6.47, "asymmetry": 0.06, "Vzz_axis": "at 85° to its shortest bond (to O)", "isotope": "51V", "quadrupole_coupling_size_MHz": 8.13, "highest_NQR_line_MHz": 1.74}, "V6": {"Vzz_1e21_V_per_m2": -7.17, "asymmetry": 0.82, "Vzz_axis": "at 52° to its shortest bond (to O)", "isotope": "51V", "quadrupole_coupling_size_MHz": 9.01, "highest_NQR_line_MHz": 1.79}, "O1": {"Vzz_1e21_V_per_m2": -2.76, "asymmetry": 0.83, "isotope": "17O", "quadrupole_coupling_size_MHz": 1.71, "highest_NQR_line_MHz": 0.465}, "O2": {"Vzz_1e21_V_per_m2": -3.7, "asymmetry": 0.32, "isotope": "17O", "quadrupole_coupling_size_MHz": 2.29, "highest_NQR_line_MHz": 0.673}, "O3": {"Vzz_1e21_V_per_m2": -2.01, "asymmetry": 0.37, "isotope": "17O", "quadrupole_coupling_size_MHz": 1.24, "highest_NQR_line_MHz": 0.363}, "O4": {"Vzz_1e21_V_per_m2": -2.39, "asymmetry": 0.46, "isotope": "17O", "quadrupole_coupling_size_MHz": 1.48, "highest_NQR_line_MHz": 0.427}, "O5": {"Vzz_1e21_V_per_m2": -4.23, "asymmetry": 0.41, "isotope": "17O", "quadrupole_coupling_size_MHz": 2.62, "highest_NQR_line_MHz": 0.762}, "O6": {"Vzz_1e21_V_per_m2": 2.9, "asymmetry": 0.53, "isotope": "17O", "quadrupole_coupling_size_MHz": 1.8, "highest_NQR_line_MHz": 0.514}, "O7": {"Vzz_1e21_V_per_m2": -3.28, "asymmetry": 0.63, "isotope": "17O", "quadrupole_coupling_size_MHz": 2.03, "highest_NQR_line_MHz": 0.57}, "F1": {"Vzz_1e21_V_per_m2": -7.42, "asymmetry": 0.63}, "F2": {"Vzz_1e21_V_per_m2": -7.83, "asymmetry": 0.46}, "F3": {"Vzz_1e21_V_per_m2": -7.73, "asymmetry": 0.44}, "F4": {"Vzz_1e21_V_per_m2": -7.92, "asymmetry": 0.44}, "F5": {"Vzz_1e21_V_per_m2": -7.86, "asymmetry": 0.38}}}, "ground_state": {"method": "r²SCAN+U", "program": "dft", "energy_above_hull_meV_per_atom": 28, "magnetic_order": "ferromagnetic"}, "notes_on_the_results": {"notes": ["By Löwdin's projections, V1's d orbitals hold 3.22 electrons, and dxy + dx²−y² − (dxz + dyz)/2 − dz² is +0.19, with z along the axis of Vzz; V4's d orbitals hold 3.24 electrons, and dxy + dx²−y² − (dxz + dyz)/2 − dz² is −0.32, with z along the axis of Vzz; V6's d orbitals hold 3.19 electrons, and dxy + dx²−y² − (dxz + dyz)/2 − dz² is −0.25, with z along the axis of Vzz. These counts move charge from anions to cations, so they compare only between sites with like neighbours, and to about 0.03 electron. A positive imbalance makes Vzz more positive, but uneven p orbitals, which aren't counted, often outweigh it.", "Where the asymmetry is near 1, Vzz's sign and axis say little.", "The remaining notes are on the crystal's structure and ground state.", "The electrons with a U may settle in several states, and this is the lowest that a search found in this cell."]}, "run_times": {"this_property": ["r²SCAN+U single point with electric field gradients (18 atoms, 192 k-points, spin-polarised): 2.4 min on 16 vCPUs (Intel Xeon).", "r²SCAN+U single point (18 atoms, 192 k-points, spin-polarised): 2.1 min on 16 vCPUs (Intel Xeon).", "Together these used 72 vCPU-minutes."]}}